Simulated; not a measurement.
{"formula": "TaCuSn2", "space_group": "P4/nmm", "property": "Bader charges", "method": {"name": "r²SCAN, with Bader's analysis of the density", "program": "our DFT code", "known_error": "In our tests on over 100 crystals, our DFT code's and VASP's mean charges of an element differed by 0.01 e in the median, and by about 0.3 e at most, in perchlorates, where our DFT code's match a calculation with all the electrons."}, "notes": ["Sites are numbered by element in the order of the structure's list, and are given only where an element's atoms differ by 0.05 e or more.", "A Bader charge is not an oxidation state: in a salt it's usually smaller, and in an alloy it also counts how the atoms share the space.", "Our own script averages the atoms' charges, and gives any maximum of the density on a bond between two like atoms of a non-metal or metalloid to those atoms.", "Electrons between the atoms, as in an electride, count as an atom's unless the density has a maximum there.", "The values leave out spin–orbit coupling.", "The remaining notes are on the crystal's structure and ground state.", "r²SCAN puts grey tin, the reference for Sn, about 0.1 eV per atom too far below white tin, the metal (against the real difference in Mehl et al., arXiv:2010.07168). So a metal's formation energy can be about 0.1 eV too high for each Sn atom, as our fit to measured intermetallics also finds, with a wide scatter. That changes its energy above the hull only where elemental Sn is a competing phase."], "structure": {"origin_choice": 2, "cell": {"a": 4.054, "c": 9.03}, "sites": [["Ta", "2c", 0.25, 0.25, 0.2595], ["Cu", "2a", 0.75, 0.25, 0], ["Sn", "2b", 0.75, 0.25, 0.5], ["Sn", "2c", 0.25, 0.25, 0.8198]], "relaxed_in": "r²SCAN", "starting_structure": "a guess, made by putting other elements into a known structure and scaling its cell"}, "values": {"mean_charges_e": {"Ta": 0.8, "Cu": -0.24, "Sn": -0.28}, "charges_of_unlike_sites_e": {"Sn1": -0.25, "Sn2": -0.31}, "mean_basin_volumes_Å3": {"Ta": 17.6, "Cu": 13.8, "Sn": 21.4}}, "ground_state": {"method": "r²SCAN", "program": "our DFT code", "energy_above_hull_meV_per_atom": 188, "magnetic_order": "none"}, "run_times": {"this_property": ["Our DFT code, r²SCAN single point with Bader charges (8 atoms, 576 k-points): 24 s on 4 vCPUs (AMD EPYC)."]}}